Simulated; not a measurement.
{"formula": "Ag3SbSe2S2", "space_group": "C2", "property": "self-trapping of a carrier as a small polaron", "of": {"carrier": "hole"}, "method": {"name": "r²SCAN+rVV10 supercell at one k-point, searched from several distortions in PBEsol, with the carrier's self-interaction avoided by taking its energy from an orbital of the distorted, neutral cell and its forces from a run with a twentieth of it", "program": "VASP 6.6.1, with our DFT code for the permittivities", "known_error": "In 34 cases in oxides and halides, of which only three were free holes, it agreed with measurement on whether a carrier traps itself."}, "notes": ["A starting distortion around a single atom was calculated for Ag, Se and S, and for no other element.", "Only a few of the crystal's bonds and sites were distorted, so a trap elsewhere isn't ruled out.", "The values leave out spin–orbit coupling.", "The remaining notes are on the crystal's structure and ground state.", "r²SCAN+rVV10 puts Cu's and Ag's filled d levels too high, so such a compound's gap is typically 0.6 to 1.1 eV too narrow, and can close."], "caution": "The crystal's structure or ground state is in some doubt; see the notes after the results.", "structure": {"cell": {"a": 12.639, "b": 5.698, "c": 6.149, "beta": 118.61}, "sites": [["Ag", "2a", 0, 0, 0], ["Ag", "4c", 0.2191, 0.3434, 0.2694], ["Sb", "2b", 0, 0.4438, 0.5], ["Se", "4c", 0.1435, 0.169, 0.8354], ["S", "4c", 0.1099, 0.6717, 0.3511]], "relaxed_in": "r²SCAN+rVV10", "starting_structure": "a calculated one from the Open Quantum Materials Database"}, "values": {"trapping_energy_eV": 0.0}, "ground_state": {"method": "r²SCAN+rVV10", "program": "our DFT code", "energy_above_hull_meV_per_atom": 42, "magnetic_order": "none"}, "notes_on_the_results": {"notes": ["The supercell has 48 atoms, and its images lie 10.7 Å apart. In that cell, at one mean-value k-point, away from Γ, VASP relaxed eight starting distortions with PBEsol, in which none bound the hole, and then the likeliest of them with r²SCAN+rVV10. In r²SCAN+rVV10, at that k-point, the undistorted cell's highest filled orbital is 42% on Ag, 38% on Se and 18% on S, counting only what lies within spheres about the atoms.", "No self-trapped hole was found. From the likeliest starting structure it spread too far to count as localised in both functionals, even when the forces that it exerts on the atoms were artificially increased. So the trapping energy is given as 0. A large polaron, wider than the cell, isn't ruled out.", "The remaining notes are on the crystal's structure and ground state.", "The crystal's relaxation moved far from the starting structure."]}, "run_times": {"this_property": ["Our DFT code, r²SCAN single point, 2 runs (8 atoms): 22 s (200 k-points) and 46 s (48 k-points) on 4 vCPUs.", "Our DFT code, r²SCAN single point with band energies (8 atoms, 120 k-points, bands at 172 k-points): 19 s on 16 vCPUs (AMD EPYC).", "Our DFT code, r²SCAN single point with band energies (8 atoms, 120 k-points, bands at 5 k-points): 25 s on 4 vCPUs (AMD EPYC).", "Our DFT code, r²SCAN DFPT Γ-point phonons, permittivity and Born charges with their ground state (8 atoms, 200 k-points, further k-points of its own for the field's response): 2.3 min on 16 vCPUs (AMD EPYC).", "pydefect, finite-size charge corrections: 3 s on 4 vCPUs (AMD EPYC)."]}}